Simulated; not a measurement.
{"formula": "BaCuCl3", "space_group": "P2_1/c", "property": "effective masses", "method": {"name": "r²SCAN+rVV10 without spin–orbit coupling or phonons, as the bare bands' conductivity masses, averaged over each edge's carriers at 300 K", "program": "The DFT code and BoltzTraP2 26.3.1", "known_error": "We have no test on bands as narrow as its holes', whose masses depend strongly on the functional, and whose real carriers often hop as small polarons, while in our tests the electrons' masses of 12 semiconductors were 8% off HSE06's."}, "notes": ["A carrier's mass is the harmonic mean over directions.", "The distance to the next band is the least at one k-point, among the states within 0.1 eV of the edge.", "A density-of-states mass gives the effective density of states at 300 K, and can lie under the conductivity mass where a band isn't parabolic.", "The remaining notes are on the crystal's structure and ground state.", "r²SCAN binds monovalent Cu in halides too weakly against divalent Cu and the metal, by 0.3 to 0.5 eV for each Cu atom in our tests against measurement. So it makes the real CuCl, CuBr and CuI unstable, and halides with less Cu too stable.", "r²SCAN+rVV10 puts Cu's and Ag's filled d levels too high, so such a compound's gap is typically 1 to 2 eV too narrow, and can close."], "structure": {"cell": {"a": 6.359, "b": 8.508, "c": 11.396, "beta": 124.07}, "sites": [["Ba", "4e", 0.1753, 0.1137, 0.2482], ["Cu", "4e", 0.145, 0.6209, 0.0629], ["Cl", "4e", 0.0947, 0.1769, 0.9508], ["Cl", "4e", 0.3167, 0.6803, 0.9414], ["Cl", "4e", 0.3442, 0.0328, 0.7488]], "relaxed_in": "r²SCAN+rVV10", "starting_structure": "a calculated one from the Alexandria database"}, "values": {"electron_mass_mₑ": 0.82, "electron_masses_by_direction_mₑ": {"at 3° from a": 0.75, "along b": 0.78, "at 3° from the normal to the ab plane": 0.94}, "electron_density_of_states_mass_mₑ": 0.75, "effective_density_of_conduction_states_at_300_K_per_cm3": 1.6e+19, "conduction_bottom_at": "Γ", "distance_to_the_next_conduction_band_eV": 0.29, "hole_mass_mₑ": 13, "hole_masses_by_direction_mₑ": {"along b": 8.6, "at 15° from c": 13, "at 15° from the normal to the bc plane": 26}, "hole_density_of_states_mass_mₑ": 11, "effective_density_of_valence_states_at_300_K_per_cm3": 8.5e+20, "valence_top_at": "Γ", "distance_to_the_next_valence_band_eV": 0.0}, "ground_state": {"method": "r²SCAN+rVV10", "program": "dft", "energy_above_hull_meV_per_atom": 28, "magnetic_order": "none"}, "run_times": {"this_property": ["r²SCAN+rVV10 single point with band energies, 5 runs (20 atoms, 24 k-points): from 16 s (bands at 38 k-points) to 53 s (bands at 320 k-points) on 16 vCPUs (Intel Xeon), summing to 3.1 min.", "BoltzTraP2, band interpolation and Boltzmann transport (20 atoms, 12 bands, 352 irreducible k-points): 7 s on 4 vCPUs (AMD EPYC).", "Together these used 50 vCPU-minutes."]}}